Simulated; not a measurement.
{"formula": "Ba4ZnIn2", "space_group": "I4/mmm", "property": "electric field gradients and quadrupole couplings", "method": {"name": "r²SCAN", "program": "dft", "known_error": "In our tests on 74 crystals, 83 quadrupole couplings of various elements lay typically 10% from the measured ones, and within 25% four times in five, though small ones can be far off."}, "notes": ["The gradients are for atoms at rest. Vzz is the tensor's principal value of largest size. A coupling is the size of eQVzz/h, for the isotope's tabulated quadrupole moment Q (Stone, IAEA, INDC(NDS)-0833, 2021).", "Spin–orbit coupling is left out, which can move the gradients at and beside In. In our tests it moved some heavy elements' by next to nothing, and Bi's in Bi₂Se₃ by over half."], "caution": "Some of these results are doubtful; see the notes after them.", "structure": {"cell": {"a": 8.475, "c": 8.251}, "sites": [["Ba", "8f", 0.25, 0.25, 0.25], ["Zn", "2a", 0, 0, 0], ["In", "4c", 0, 0.5, 0]], "relaxed_in": "r²SCAN", "starting_structure": "a calculated one from the Alexandria database"}, "values": {"sites": {"Ba": {"Vzz_1e21_V_per_m2": -6.67, "asymmetry": 0.97, "isotope": "137Ba", "quadrupole_coupling_size_MHz": 38.1, "highest_NQR_line_MHz": 21.8}, "Zn": {"Vzz_1e21_V_per_m2": -1.95, "asymmetry": 0.0, "isotope": "67Zn", "quadrupole_coupling_size_MHz": 5.74, "highest_NQR_line_MHz": 1.72}, "In": {"Vzz_1e21_V_per_m2": -8.73, "asymmetry": 0.95, "Vzz_axis": "at right angles to c", "isotope": "115In", "quadrupole_coupling_size_MHz": 163, "highest_NQR_line_MHz": 25.1}}}, "ground_state": {"method": "r²SCAN", "program": "dft", "energy_above_hull_meV_per_atom": 67, "magnetic_order": "none"}, "notes_on_the_results": {"notes": ["By Löwdin's projections, In's p orbital along the axis of Vzz holds 0.84 electrons, and the two across it 0.71 each on average. These counts move charge from anions to cations, so they compare only between sites with like neighbours, and to about 0.03 electron. In our tests an imbalance of under 0.2 electron followed the gradient poorly.", "At Ba and Zn, a coarser mesh of k-points may change the gradient by up to a quarter, or by 0.04 × 10²¹ V/m² where it is small.", "Where the asymmetry is near 1, Vzz's sign and axis say little."]}, "run_times": {"this_property": ["r²SCAN single point with electric field gradients (7 atoms, 11×11×11 k-mesh): 9 s on 16 vCPUs (AMD EPYC).", "r²SCAN single point with electric field gradients (7 atoms, 9×9×9 k-mesh): 15 s on 4 vCPUs (AMD EPYC).", "r²SCAN single point (7 atoms, 7×7×7 k-mesh): 22 s on 4 vCPUs (Intel Xeon).", "Together these used 4.9 vCPU-minutes."]}}